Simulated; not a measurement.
{"formula": "LiPb2Br4Cl", "space_group": "C2/m", "property": "spin–orbit splittings at the band edges", "method": {"name": "r²SCAN with spin–orbit coupling", "program": "dft", "known_error": "In our tests on 11 semiconductors with no atom heavier than tellurium, r²SCAN's split-off energies were typically 5% under the measured ones (in Carrier and Wei, arXiv:cond-mat/0403409), while its gaps are usually too narrow, and its spin splittings have had only one test against measurement (Sakano et al., arXiv:1205.3005)."}, "notes": ["The bands, and so the gap, were made self-consistent with spin–orbit coupling, with no atom moved.", "The crystal has an inversion, which with time reversal keeps every level twofold, so no band's spins are split.", "Coordinates of k are in the reciprocal axes of the conventional cell.", "The remaining notes are on the crystal's structure and ground state.", "Without spin–orbit coupling, the gap in r²SCAN+rVV10 of a halide of Tl or Pb is typically about 10% too narrow.", "With spin–orbit coupling a gap in r²SCAN+rVV10 is usually too narrow, so it needn't be nearer the real one than the gap without."], "values": {"r²SCAN_gap_without_the_coupling_eV": 3.29, "r²SCAN_gap_with_the_coupling_eV": 2.65, "valence_top_at": "Γ", "conduction_bottom_at": "zone-boundary point k = (1, 0, 0)", "valence_spin_splitting_meV": 0, "valence_spin_splitting_coefficient_α_eV_Å": 0, "conduction_spin_splitting_meV": 0, "conduction_spin_splitting_coefficient_α_eV_Å": 0}, "structure": {"cell": {"a": 12.785, "b": 4.127, "c": 8.865, "beta": 114.58}, "sites": [["Li", "2a", 0, 0, 0], ["Pb", "4i", 0.1774, 0, 0.7063], ["Br", "4i", 0.1584, 0, 0.3138], ["Br", "4i", 0.3792, 0, 0.0606], ["Cl", "2d", 0, 0.5, 0.5]], "relaxed_in": "r²SCAN+rVV10", "starting_structure": "a calculated one from the Alexandria database"}, "ground_state": {"method": "r²SCAN+rVV10", "program": "dft", "energy_above_hull_meV_per_atom": 24, "magnetic_order": "none"}, "notes_on_the_results": {"notes": ["Without the coupling, the conduction edge at the zone-boundary point k = (1, 0, 0) has three levels within 1.20 eV. With it, the second pair of levels there lies 1.19 eV higher than the first, and the third 1.64 eV higher. The closest fit to one threefold level has a split-off energy of 890 meV. That doesn't count as a value, since levels so far apart may be unrelated, and fit by chance.", "Without the coupling, the valence edge isn't a threefold level that lies clear of the other bands, so it gets no split-off energy."]}, "run_times": {"this_property": ["r²SCAN single point, 2 runs (8 atoms): 6 s (48 k-points) and 9 s (189 k-points) on 4 vCPUs (Intel Xeon).", "r²SCAN single point with band energies, 2 runs (8 atoms, 48 k-points): 6 s (bands at 10 k-points) and 10 s (bands at 87 k-points) on 4 vCPUs (Intel Xeon).", "r²SCAN+SOC single point with band energies (8 atoms, 48 k-points, with a search for the band edges over many further k-points): 8 s on 16 vCPUs (Intel Xeon).", "Together these used 4.2 vCPU-minutes."]}}